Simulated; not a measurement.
{"formula": "Pu3O8", "space_group": "Cmcm", "property": "band gap", "method": {"name": "HSE06, without phonons or spin–orbit coupling", "program": "dft", "known_error": "We have no test on such magnets, and in our tests on four magnetic dioxides of actinides HSE06 missed the measured gap by 0.3 eV on average."}, "notes": ["The least direct gap is taken within one spin.", "HSE06's band edges were sought on its k-mesh, at points where the ground state's bands lie at or near their edges, and where its own levels pointed to a narrower gap. So a place that symmetry doesn't fix is usually taken from those bands, and is only rough.", "HSE06 with spin–orbit coupling isn't set up here for magnets.", "Spin–orbit coupling, which is left out, splits a partly filled f shell, and may change this gap markedly.", "Coordinates of k are in the reciprocal axes of the conventional cell.", "The remaining notes are on the crystal's structure and ground state.", "A partly filled 5f shell has several states in r²SCAN, and a calculation can end in one that is up to 0.1 eV per atom above the lowest, with another gap and another ranking of the magnetic orders.", "r²SCAN puts the filled 5f levels of plutonium too high and the empty ones too low, so the real gap may be much wider than r²SCAN's, as it was by 1.5 to 2 eV in our tests of three dioxides.", "r²SCAN can choose the wrong magnetic order, or give one to a crystal that really has none."], "caution": "The crystal's structure or ground state is in some doubt; see the notes after the results.", "values": {"band_gap_eV": 1.41, "gap_type": "indirect", "valence_top_at": "zone-boundary point k = (0, 1, 0)", "conduction_bottom_at": "Γ", "least_direct_gap_eV": 1.52, "least_direct_gap_at": "near k = (0.67, 0, 0)", "band_gap_with_spin_orbit_eV": null}, "structure": {"cell": {"a": 7.282, "b": 11.192, "c": 8.279}, "sites": [["Pu", "4c", 0, 0.0127, 0.25], ["Pu", "4c", 0, 0.3322, 0.25], ["Pu", "4c", 0, 0.6471, 0.25], ["O", "4a", 0, 0, 0], ["O", "4c", 0, 0.8402, 0.25], ["O", "8f", 0, 0.3501, 0.5261], ["O", "8g", 0.173, 0.1945, 0.25], ["O", "8g", 0.1756, 0.4669, 0.25]], "relaxed_in": "r²SCAN", "starting_structure": "a guess, made by putting other elements into another crystal's structure, and relaxing or resizing it with learned potentials"}, "ground_state": {"method": "r²SCAN", "program": "dft", "energy_above_hull_meV_per_atom": 110, "band_gap_eV": 0.1, "band_gap_with_spin_orbit_eV": 0.0, "magnetic_order": "ferromagnetic", "kind_of_order_is_decided_in_this_method": false}, "notes_on_the_results": {"notes": ["Both edges belong to the majority spin.", "The remaining notes are on the crystal's structure and ground state.", "Learned potentials relaxed some other structures of this formula and put them higher, and DFT didn't calculate them, so one may still be lower.", "The ground state's moments on plutonium are the spins alone, without the orbital moments that spin–orbit coupling brings. The real moments on plutonium, and their order, may be quite different, or they may vanish.", "The magnetic order is undecided, since the lowest states are too close to rank with confidence.", "The gap depends on the order: in r²SCAN and on the same k-points, another state, with opposed spins and no net moment, has a gap of 0.21 eV."]}, "run_times": {"this_property": ["HSE06 single point with band energies (22 atoms, 3×3×3 k-mesh, bands at 5 k-points, spin-polarised): 7.3 min on 16 vCPUs (Intel Xeon).", "PBEsol+U single point, 6 runs (22 atoms, 8 k-points, spin-polarised): 37 to 63 s each on 4 vCPUs (Intel Xeon), summing to 4.7 min.", "PBEsol+U search for the lowest filling of the orbitals (22 atoms, 8 k-points, spin-polarised, light settings): 3.3 min on 4 vCPUs (Intel Xeon).", "HSE06 single point with band energies, with its SCF unconverged, 2 runs (22 atoms, 3×3×3 k-mesh, bands at 5 k-points, spin-polarised): 2.8 to 4.0 min each on 16 vCPUs (Intel Xeon).", "Together these used 4.3 vCPU-hours."]}}